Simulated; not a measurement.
{"formula": "InV(BF4)F2", "space_group": "P1", "property": "magnetic ordering temperature, exchange couplings and magnons", "method": {"name": "r²SCAN+U+rVV10 (U = 1 eV on V) fit to collinear orders' energies, with a classical Monte Carlo", "program": "The DFT code and UppASD 6.0.2", "known_error": "On oxides and fluorides with a U it was mostly too low, and came within a quarter of the measured ordering temperature for 7 of 9 in our first test but only 1 of 11 in a second, where it gave 0.1 to 2 times the measured one, and it was far too high for a ferromagnetic iodide."}, "notes": ["These values belong to the calculated collinear order, which may well not be the real one, and another order would have others.", "The couplings are from the energies of collinear orders, with the relaxed crystal held. 20 runs were made, in cells of up to 36 atoms. The k-meshes have 18 to 45 points.", "The Curie–Weiss temperature is much rougher than an ordering temperature, and can have the wrong sign where couplings compete.", "A coupling's neighbours are the number of such pairs that an atom of its first site has, on average.", "With the same couplings, quantum spins S would have mean-field and Curie–Weiss temperatures (S + 1)/S times as large as these classical ones.", "With a U the couplings and magnons may still be too strong. Classical spins order too low, which can hide that in the temperature.", "The remaining notes are on the crystal's structure and ground state.", "In our tests on five chlorides and bromides, the gap in r²SCAN with a U was up to 1.5 eV too narrow. We have tested no fluoride, whose gap may be several eV too narrow.", "r²SCAN+U+rVV10 can choose the wrong magnetic order, or give one to a crystal that really has none."], "caution": "The crystal's structure or ground state is in some doubt; see the notes after the results.", "values": {"curie_temperature_K": 1.0, "mean_field_temperature_K": 1.6, "curie_weiss_temperature_K": 1.6, "model_keeps_the_order": true, "magnon_bandwidth_meV": 0.5, "spin_wave_stiffness_meV_Å2": 1.1, "exchange_stiffness_pJ_per_m": 0.01, "mean_spins_with_what_they_induce_μB": {"V": 3.0}, "chief_couplings": [{"pair": "V–V", "distance_Å": 4.74, "neighbours": 2, "J_meV": 0.13}, {"pair": "V–V", "distance_Å": 5.45, "neighbours": 2, "J_meV": 0.03}, {"pair": "V–V", "distance_Å": 5.62, "neighbours": 2, "J_meV": 0.0}, {"pair": "V–V", "distance_Å": 5.95, "neighbours": 2, "J_meV": 0.02}, {"pair": "V–V", "distance_Å": 7.34, "neighbours": 2, "J_meV": 0.01}, {"pair": "V–V", "distance_Å": 7.86, "neighbours": 2, "J_meV": 0.01}, {"pair": "V–V", "distance_Å": 7.88, "neighbours": 2, "J_meV": 0.01}]}, "structure": {"cell": {"a": 4.737, "b": 5.446, "c": 5.947, "alpha": 87.36, "beta": 85.99, "gamma": 66.5}, "sites": [["In", "1a", 0, 0, 0], ["V", "1a", 0.2777, 0.299, 0.4148], ["B", "1a", 0.6987, 0.6729, 0.5196], ["F", "1a", 0.0254, 0.0971, 0.358], ["F", "1a", 0.4634, 0.5836, 0.5056], ["F", "1a", 0.4974, 0.2093, 0.1134], ["F", "1a", 0.58, 0.9405, 0.5802], ["F", "1a", 0.8707, 0.6397, 0.3092], ["F", "1a", 0.9098, 0.5139, 0.6762]], "relaxed_in": "r²SCAN+U+rVV10 (U = 1 eV on V)", "starting_structure": "a calculated one from the Alexandria database"}, "ground_state": {"method": "r²SCAN+U+rVV10", "program": "dft", "energy_above_hull_meV_per_atom": 146, "magnetic_order": "ferromagnetic", "kind_of_order_is_decided_in_this_method": false}, "notes_on_the_results": {"notes": ["They are fitted to E = −Σ J e·e over pairs of unit vectors, so a positive J favours parallel spins. There are 7 couplings, out to 7.9 Å, which take in those of longer bonds. The fit misses the energies by 0.00 meV per spin, where those energies span 0.38 meV per spin.", "All of one atom's couplings add up to: V +0.41 meV.", "In the model this order is stable against every small turn, so no spiral, canting or other order lies lower.", "The magnons are from linear spin-wave theory without anisotropy. Their stiffness is the geometric mean of three principal values that run from 0.52 to 2.4 meV Å².", "The remaining notes are on the crystal's structure and ground state.", "The magnetic order is undecided, since the lowest states are too close to rank with confidence."]}, "run_times": {"this_property": ["r²SCAN+U+rVV10 single point, 20 runs (spin-polarised): from 5 s (18 atoms, 32 k-points) to 44 s (36 atoms, 18 k-points) on 16 vCPUs, summing to 4.5 min.", "UppASD, classical Heisenberg Monte Carlo temperature scan with the model's ground state and spin waves (1 spin and 7 couplings per cell, supercells of some thousands of spins): 18 s on 16 vCPUs (AMD EPYC).", "Together these used 77 vCPU-minutes."]}}